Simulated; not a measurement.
{"formula": "La3Ni4Ge2Si2", "space_group": "Immm", "property": "orbital make-up of the electronic states", "method": {"name": "r²SCAN, with Löwdin's projections of the states", "program": "our DFT code", "known_error": "In our tests on 61 crystals, our DFT code and VASP agreed within 0.05 eV on a centre and 1 point on a share nine times in ten, but another choice of orbitals often changes a share by 10 to 60% of itself, and typically moves a centre by 0.1 eV, or by 0.3 for an early metal's d and 0.7 for a metal's p."}, "notes": ["Our DFT code projects the states on free atoms' orbitals, made orthogonal by Löwdin's method, and our own script averages over energy, so counts and shares are approximate.", "A shell's centre is the mean energy of the middle 80% of its filled states, over all its element's atoms, and its marks are the means around their 10% and 90% points. Its count includes its share of the bonds, so a formally empty shell has one too.", "Energies are from the Fermi level, and states are counted down to −12 eV, or −17 for La 5d, Ge 4s, Ge 4p and Si 3p. A shell may have gaps between its marks, so its centre is a mean and needn't be a level. Weight in a distant band can pull a mark far out, and the centre too.", "Densities of states are of both spins, and are converged to about 5%, except beside narrow peaks and in dips. Those at the Fermi level are averaged over about 0.1 eV, so beside a steep edge they take in its tail.", "The rest of the states lies in shells that aren't named, such as most elements' outer s, or in no orbital, as between the atoms. Most metals' empty p shells aren't projected on, so their neighbours' counts and shares take in part of that weight.", "The d shell of La is wide enough to take in part of the neighbours' states, so its weight in the filled states and at the Fermi level can be too high.", "The f shell of La is empty in the free atom, so its count is mixed in from other states, and its weight in the filled states and at the Fermi level depends much on the projection."], "structure": {"cell": {"a": 4.197, "b": 4.147, "c": 23.818}, "sites": [["La", "2a", 0, 0, 0], ["La", "4j", 0.5, 0, 0.3486], ["Ni", "4i", 0, 0, 0.2483], ["Ni", "4j", 0.5, 0, 0.1045], ["Ge", "4i", 0, 0, 0.4457], ["Si", "4j", 0.5, 0, 0.2029]], "relaxed_in": "r²SCAN", "starting_structure": "a calculated one from the Open Quantum Materials Database"}, "values": {"filled_shells": {"La 5d": {"electrons_per_atom": 2.2, "centre_eV": -2.55, "lower_mark_eV": -7.7, "upper_mark_eV": -0.3}, "La 4f": {"electrons_per_atom": 0.2, "centre_eV": -1.66, "lower_mark_eV": -4.7, "upper_mark_eV": -0.2}, "Ni 3d": {"electrons_per_atom": 8.9, "centre_eV": -1.92, "lower_mark_eV": -3.2, "upper_mark_eV": -0.8}, "Ge 4s": {"electrons_per_atom": 1.4, "centre_eV": -8.42, "lower_mark_eV": -9.6, "upper_mark_eV": -5.2}, "Ge 4p": {"electrons_per_atom": 3.1, "centre_eV": -2.35, "lower_mark_eV": -6.2, "upper_mark_eV": -0.4}, "Si 3p": {"electrons_per_atom": 3.1, "centre_eV": -3.19, "lower_mark_eV": -5.7, "upper_mark_eV": -0.6}}, "states_at_the_fermi_level_per_eV_per_atom": 0.74, "mean_states_per_eV_per_atom_in_ranges_from_the_fermi_level": {"−1.5 to 0 eV": 0.93, "−0.3 to 0 eV": 0.85, "0 to 0.3 eV": 0.63, "0 to 1.5 eV": 0.5}, "shares_at_the_fermi_level_percent": {"Ni 3d": 34, "La 5d": 28, "Ge 4p": 14, "Si 3p": 13, "La 4f": 3, "the rest": 7}, "states_at_the_fermi_level_per_eV_per_atom_of_its_element": {"La 5d": 0.77, "La 4f": 0.084, "Ni 3d": 0.69, "Ge 4s": 0.016, "Ge 4p": 0.56, "Si 3p": 0.53}}, "ground_state": {"method": "r²SCAN", "program": "our DFT code", "energy_above_hull_meV_per_atom": 16, "magnetic_order": "none"}, "notes_on_the_results": {"notes": ["Within 1.5 eV of the Fermi level the density of states, per eV and atom and averaged over about 0.1 eV, is highest (2.04) at the lower end of that range. Within 1.5 eV of the Fermi level it is lowest (0.25) at the upper end of that range."]}, "run_times": {"this_property": ["Our DFT code, r²SCAN single point with density of states (11 atoms, 9×9×9 k-mesh, 16×16×16 k-mesh for the density of states): 66 s on 16 vCPUs (AMD EPYC)."]}}